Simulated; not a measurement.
{"formula": "NdCrO4Cl", "space_group": "C2/m", "property": "effective masses", "method": {"name": "r²SCAN without spin–orbit coupling or phonons, as the bare bands' conductivity masses, averaged over each edge's carriers at 300 K", "program": "Our DFT code and BoltzTraP2 26.3.1", "known_error": "We have no test with 4f electrons in the core, and in our tests against HSE06 with spin–orbit coupling, r²SCAN's mean masses were 8% off for the electrons of 12 semiconductors and 13% off for the holes of nine, which were mostly too light."}, "notes": ["A carrier's mass is the harmonic mean over directions.", "The distance to the next band is the least at one k-point, among the states within 0.1 eV of the edge.", "Real 4f levels, which are left out, can lie within the gap, and then take the place of a band edge.", "Values are capped at 50 mₑ. A heavier mass is only rough, and the interpolation's noise can make it far too light.", "Coordinates of k are in the reciprocal axes of the conventional cell.", "The remaining notes are on the crystal's structure and ground state.", "Nd is calculated as trivalent, with its 4f electrons held in the core, so their moment and levels are left out. Its PAW file is pslibrary's, regenerated with an added f projector that was set by agreement with VASP.", "The gap in r²SCAN is typically 20 to 30% too narrow, by our tests."], "structure": {"cell": {"a": 10.155, "b": 7.341, "c": 6.75, "beta": 104.57}, "sites": [["Nd", "4i", 0.2253, 0, 0.1214], ["Cr", "4i", 0.3623, 0, 0.7348], ["Cl", "4i", 0.0186, 0, 0.7592], ["O", "4i", 0.2862, 0, 0.4943], ["O", "4i", 0.475, 0, 0.2365], ["O", "8j", 0.1848, 0.3229, 0.1441]], "relaxed_in": "r²SCAN", "starting_structure": "a calculated one from the Alexandria database"}, "values": {"electron_mass_mₑ": 2.7, "electron_masses_by_direction_mₑ": {"at 19° from c": 2.0, "at 19° from the normal to the bc plane": 2.9, "along b": 3.9}, "electron_density_of_states_mass_mₑ": 2.7, "effective_density_of_conduction_states_at_300_K_per_cm3": 1.1e+20, "conduction_bottom_at": "zone-boundary point k = (0, 0, 0.5)", "distance_to_the_next_conduction_band_eV": 0.09, "hole_mass_mₑ": 1.7, "hole_masses_by_direction_mₑ": {"along c": 0.56, "normal to the bc plane": "over 50", "along b": "over 50"}, "hole_density_of_states_mass_mₑ": 9.3, "effective_density_of_valence_states_at_300_K_per_cm3": 7.2e+20, "valence_top_at": "Γ", "distance_to_the_next_valence_band_eV": 0.29}, "ground_state": {"method": "r²SCAN", "program": "our DFT code", "energy_above_hull_meV_per_atom": 0, "magnetic_order_without_4f_moments": "none"}, "notes_on_the_results": {"notes": ["Holes, whose edge lies at Γ: 0.56 mₑ along c, 130 normal to the bc plane and 450 along b, with a harmonic mean of 1.67. Their density-of-states mass, with all bands and valleys, is 9.33 mₑ. At the edge's own wavevector, the next band lies 0.39 eV lower. Among the states within 0.1 eV of the edge, that vertical distance falls to about 0.29 eV."]}, "run_times": {"this_property": ["Our DFT code, r²SCAN single point with band energies, 5 runs (14 atoms, 45 k-points): from 6 s (bands at 72 k-points) to 22 s (bands at 320 k-points) on 16 vCPUs (Intel Xeon), summing to 71 s.", "Our DFT code, r²SCAN single point with band energies (14 atoms, 45 k-points, bands at 1 k-point): 15 s on 4 vCPUs (Intel Xeon).", "BoltzTraP2, band interpolation and Boltzmann transport (14 atoms, 6 bands, 586 irreducible k-points): 11 s on 4 vCPUs (AMD EPYC).", "Together these used 21 vCPU-minutes."]}}